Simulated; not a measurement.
{"formula": "CaIrTeO6", "space_group": "P-31c", "property": "electronic permittivity and Born charges", "method": {"name": "HSE06 perturbation theory, with the ions held, on the structure from r²SCAN, in its magnetic order and averaged over that order's domains", "program": "dft", "known_error": "In our tests of HSE06 on 15 magnetic insulators, beside four in which it gave no value or didn't finish, the electronic permittivity was typically 6% from the measured one, and no crystal's mean error was much over 10%, except in two compounds of Eu, whose values were 20 and 51% too high, but no tested crystal had a moment on a 4d or 5d metal."}, "notes": ["The indices and the reflectance, at normal incidence, hold well below the gap and above the vibrations, and the polarisability is by Clausius and Mossotti's relation. A single permittivity is a mean over directions, and the single index and the reflectance follow from the mean electronic permittivity. The principal indices are listed lowest first, and the birefringence is their spread.", "Tensors have x along a and y in the plane of a and b, and a Born tensor is that of the atom at its site's listed position, with a row for each direction of the field.", "The structure's stability wasn't tested in HSE06.", "The values leave out spin–orbit coupling.", "The remaining notes are on the crystal's structure and ground state.", "The magnetic orders were compared without spin–orbit coupling, which is strong on Ir, and can change which is lowest.", "r²SCAN can choose the wrong magnetic order, or give one to a crystal that really has none."], "caution": "Some of these results are doubtful; see the notes after them.", "structure": {"cell": {"a": 5.228, "c": 9.957}, "sites": [["Ca", "2b", 0, 0, 0], ["Ir", "2c", "1/3", "2/3", 0.25], ["Te", "2d", "2/3", "1/3", 0.25], ["O", "12i", 0.0069, 0.3674, 0.6434]], "relaxed_in": "r²SCAN", "starting_structure": "a calculated one from the Alexandria database"}, "values": {"electronic_permittivity": 4.3, "refractive_index": 2.07, "principal_refractive_indices": [1.75, 2.218, 2.218], "birefringence": 0.468, "reflectance_below_the_gap": 0.122, "electronic_polarisability_Å3_per_formula_unit": 14.7, "electronic_permittivity_tensor": [[4.92, 0, 0], [0, 4.92, 0], [0, 0, 3.06]], "born_charges_e": [{"site": "Ca", "mean": 2.72, "tensor": [[2.48, 0.07, 0], [-0.07, 2.48, 0], [0, 0, 3.21]]}, {"site": "Ir", "mean": 3.14, "tensor": [[3.77, 0, 0], [0, 3.77, 0], [0, 0, 1.88]]}, {"site": "Te", "mean": 4.87, "tensor": [[5.97, 0, 0], [0, 5.97, 0], [0, 0, 2.67]]}, {"site": "O", "mean": -1.79, "tensor": [[-2.55, -0.51, 0.48], [-0.15, -1.53, -0.25], [0.4, -0.36, -1.29]]}]}, "ground_state": {"method": "r²SCAN", "program": "dft", "energy_above_hull_meV_per_atom": 33, "magnetic_order": "antiferromagnetic", "kind_of_order_is_decided_in_this_method": false}, "notes_on_the_results": {"notes": ["Where the gap without exact exchange is narrow or closed, as it is here, HSE06's electronic permittivity can be far off.", "The remaining notes are on the crystal's structure and ground state.", "The magnetic order is undecided, since the lowest states are too close to rank with confidence.", "The gap depends on the order: in r²SCAN and on the same k-points, another state, with a net moment of 1.0 μB per formula unit, has a gap that is 0.12 eV narrower.", "A distortion to a lower symmetry strains the crystal by up to 1.3% and shifts atoms by up to 0.05 Å, which is averaged out in the structure that is given.", "Without a U, the gap in r²SCAN of a compound with moments on an open d shell can be several times too narrow."]}, "run_times": {"this_property": ["HSE06 single point (18 atoms, 32 k-points, spin-polarised): 52 s on 16 vCPUs (AMD EPYC).", "HSE06 DFPT permittivity and Born charges with their ground state (18 atoms, 32 k-points, further k-points of its own for the field's response, spin-polarised): 7.3 min on 32 vCPUs (AMD EPYC).", "Together these used 4.1 vCPU-hours."]}}